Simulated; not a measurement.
{"formula": "CaLa2CoO6", "space_group": "P-1", "property": "orbital make-up of the electronic states", "method": {"name": "r²SCAN+U (U = 2.3 eV on Co), with Löwdin's projections of the states", "program": "our DFT code", "known_error": "In our tests on eleven compounds of Cr to Ni, VASP's U, which acts on other orbitals than our DFT code's, gave the d states 1 to 9 points more of the valence edge, in one made the lowest empty state another band's, and moved the d states' centre up by up to 0.4 eV and the anion's p down by up to 0.6 in the five where those were compared, while another choice of orbitals often changes a share by 10 to 60% of itself."}, "notes": ["Our DFT code projects the states on free atoms' orbitals, made orthogonal by Löwdin's method, and our own script averages over energy, so counts and shares are approximate.", "A shell's centre is the mean energy of the middle 80% of its filled states, over all its element's atoms, and its marks are the means around their 10% and 90% points. Its count includes its share of the bonds, so a formally empty shell has one too.", "What a shell has below the lowest energy that is counted, as in the 2s bands of N, O and F, is left out, so its count can be short.", "Energies are from the valence-band top, and states are counted down to −12 eV. A shell may have gaps between its marks, so its centre is a mean and needn't be a level. Weight in a distant band can pull a mark far out, and the centre too.", "The U lowers the filled states of the shell that it acts on and raises the empty ones, so these figures depend on its size.", "The shares of the highest filled and the lowest empty state are means over any states that are degenerate with them. Those within 0.3 eV can differ, since a flatter band nearby can outweigh that state.", "The rest of the states lies in shells that aren't named, such as most elements' outer s, or in no orbital, as between the atoms. Most metals' empty p shells aren't projected on, so their neighbours' counts and shares take in part of that weight.", "The empty d shell of Ca is projected on for the shares, and not for the counts.", "The d shells of Ca and La are wide enough to take in part of the neighbours' states, so their weight in the filled states can be too high.", "The f shell of La is empty in the free atom, so its count is mixed in from other states, and its weight in the filled states depends much on the projection.", "The remaining notes are on the crystal's structure and ground state.", "The crystal's structure is within 0.1 Å of space group R-3.", "In our tests on oxides, the gap in r²SCAN with a U missed measured ones by 0.5 eV on average, and was about as often too wide as too narrow.", "r²SCAN+U can choose the wrong magnetic order, or give one to a crystal that really has none."], "caution": "The crystal's structure or ground state is in some doubt; see the notes after the results.", "structure": {"cell": {"a": 5.568, "b": 5.564, "c": 18.846, "alpha": 83.32, "beta": 83.32, "gamma": 62.24}, "sites": [["Ca", "2i", 0.1243, 0.1256, 0.625], ["Ca", "2i", 0.374, 0.3749, 0.8749], ["La", "2i", 0.0513, 0.0538, 0.8105], ["La", "2i", 0.198, 0.1966, 0.439], ["La", "2i", 0.3045, 0.3033, 0.0606], ["La", "2i", 0.4462, 0.4466, 0.6892], ["Co", "1a", 0, 0, 0], ["Co", "1h", 0.5, 0.5, 0.5], ["Co", "2i", 0.2512, 0.2497, 0.25], ["O", "2i", 0.0081, 0.8411, 0.6966], ["O", "2i", 0.0294, 0.3883, 0.1722], ["O", "2i", 0.0747, 0.5965, 0.2861], ["O", "2i", 0.1792, 0.6528, 0.9639], ["O", "2i", 0.2232, 0.8651, 0.0779], ["O", "2i", 0.2428, 0.411, 0.5542], ["O", "2i", 0.2575, 0.0908, 0.9466], ["O", "2i", 0.2778, 0.6348, 0.4223], ["O", "2i", 0.3242, 0.849, 0.536], ["O", "2i", 0.4277, 0.9026, 0.214], ["O", "2i", 0.4731, 0.1109, 0.3277], ["O", "2i", 0.4898, 0.6594, 0.8033]], "relaxed_in": "r²SCAN+U (U = 2.3 eV on Co)", "starting_structure": "a calculated one from the Materials Project"}, "values": {"filled_shells": {"La 5d": {"electrons_per_atom": 1.2, "centre_eV": -2.21, "lower_mark_eV": -4.1, "upper_mark_eV": -0.7}, "La 4f": {"electrons_per_atom": 0.2, "centre_eV": -1.42, "lower_mark_eV": -3.5, "upper_mark_eV": -0.4}, "Co 3d": {"electrons_per_atom": 6.9, "centre_eV": -3.29, "lower_mark_eV": -5.0, "upper_mark_eV": -0.5}, "O 2p": {"electrons_per_atom": 4.9, "centre_eV": -1.87, "lower_mark_eV": -4.0, "upper_mark_eV": -0.4}}, "shares_within_0.3_eV_of_the_valence_band_top_percent": {"O 2p": 73, "Co 3d": 20, "La 5d": 2, "La 4f": 1, "Ca 3d": 1, "the rest": 3}, "shares_within_0.3_eV_of_the_conduction_band_bottom_percent": {"Co 3d": 81, "O 2p": 13, "La 5d": 3, "Ca 3d": 1, "La 4f": 1, "the rest": 1}, "shares_of_the_highest_filled_state_percent": {"O 2p": 71, "Co 3d": 24, "La 4f": 1, "La 5d": 1, "the rest": 3}, "shares_of_the_lowest_empty_state_percent": {"Co 3d": 82, "O 2p": 11, "La 5d": 3, "Ca 3d": 2, "La 4f": 1, "the rest": 1}}, "ground_state": {"method": "r²SCAN+U", "program": "our DFT code", "energy_above_hull_meV_per_atom": 43, "magnetic_order": "ferrimagnetic", "kind_of_order_is_decided_in_this_method": false}, "notes_on_the_results": {"notes": ["The remaining notes are on the crystal's structure and ground state.", "The magnetic order is undecided, since the lowest states are too close to rank with confidence. Its opposed Co moments are equal, as in an antiferromagnet, and it counts as ferrimagnetic only because no symmetry relates their sites.", "The electrons with a U may settle in several states, and this is the lowest that a search found in this cell."]}, "run_times": {"this_property": ["Our DFT code, r²SCAN+U single point with density of states, 2 runs (40 atoms, 75 k-points, 363-point k-mesh for the density of states, spin-polarised): 7.4 to 8.7 min each on 16 vCPUs (AMD EPYC).", "Of these, the runs added for the analysis of the shells (methods run: r²SCAN+U) used 2.0 vCPU-hours.", "Of these, the runs added for the analysis of the band edges (methods run: r²SCAN+U) used 2.3 vCPU-hours.", "A calculation may also rest on runs that weren't added for it."]}}